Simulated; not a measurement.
{"formula": "Ba12SrCa3Ru8O36", "space_group": "P-3m1", "property": "band gap", "method": {"name": "HSE06, without phonons or spin–orbit coupling", "program": "dft", "known_error": "In our one test on a magnet of a 4d or 5d metal HSE06's gap was about 2 eV wider than the measured one, and in 44 magnetic insulators of 3d metals it missed by 0.7 eV on average."}, "notes": ["Whether the gap is direct is left open, since the calculated cell is nearly 2 copies of a smaller one, whose bands it folds together.", "Excitations within a partly filled d shell can absorb light far below this gap.", "The remaining notes are on the crystal's structure and ground state.", "r²SCAN can choose the wrong magnetic order, or give one to a crystal that really has none."], "caution": "The crystal's structure or ground state is in some doubt; see the notes after the results.", "structure": {"cell": {"a": 5.91, "c": 29.645}, "sites": [["Ba", "2c", 0, 0, 0.1307], ["Ba", "2c", 0, 0, 0.377], ["Ba", "2d", "1/3", "2/3", 0.0614], ["Ba", "2d", "1/3", "2/3", 0.2078], ["Ba", "2d", "1/3", "2/3", 0.5469], ["Ba", "2d", "1/3", "2/3", 0.6992], ["Sr", "1a", 0, 0, 0], ["Ca", "1b", 0, 0, 0.5], ["Ca", "2c", 0, 0, 0.2539], ["Ru", "2d", "1/3", "2/3", 0.332], ["Ru", "2d", "1/3", "2/3", 0.422], ["Ru", "2d", "1/3", "2/3", 0.824], ["Ru", "2d", "1/3", "2/3", 0.9147], ["O", "6i", 0.178, 0.822, 0.2981], ["O", "6i", 0.178, 0.822, 0.4559], ["O", "6i", 0.1782, 0.8218, 0.79], ["O", "6i", 0.1771, 0.8229, 0.9473], ["O", "6i", 0.4845, 0.5155, 0.377], ["O", "6i", 0.4853, 0.5147, 0.8688]], "relaxed_in": "r²SCAN", "starting_structure": "a calculated one from the Materials Project"}, "values": {"band_gap_eV": 2.68, "gap_type": null, "least_direct_gap_eV": null}, "ground_state": {"method": "r²SCAN", "program": "dft", "energy_above_hull_meV_per_atom": 0, "band_gap_eV": 1.38, "magnetic_order": "antiferromagnetic"}, "notes_on_the_results": {"notes": ["The remaining notes are on the crystal's structure and ground state.", "The ground state leaves out spin–orbit coupling, which is strong on Ru, and can change or remove the moments, and with them the order and any gap."]}, "run_times": {"this_property": ["HSE06 single point with band energies (60 atoms, 9 k-points, bands at 1 k-point, spin-polarised): 65 s on 32 vCPUs (AMD EPYC)."]}}